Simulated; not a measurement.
{"formula": "Y3MgZn4", "space_group": "R-3m", "property": "Bader charges", "method": {"name": "r²SCAN, with Bader's analysis of the density", "program": "our DFT code", "known_error": "In our tests on over 100 crystals, our DFT code's and VASP's mean charges of an element differed by 0.01 e in the median, and by about 0.3 e at most, in perchlorates, where our DFT code's match a calculation with all the electrons."}, "notes": ["Sites are numbered by element in the order of the structure's list, and are given only where an element's atoms differ by 0.05 e or more.", "A Bader charge is not an oxidation state: in a salt it's usually smaller, and in an alloy it also counts how the atoms share the space.", "Our own script averages the atoms' charges, and gives any maximum of the density on a bond between two like atoms of a non-metal or metalloid to those atoms.", "Electrons between the atoms, as in an electride, count as an atom's unless the density has a maximum there."], "structure": {"cell": {"a": 4.915, "c": 24.504}, "sites": [["Y", "3a", 0, 0, 0], ["Y", "6c", 0, 0, 0.2445], ["Mg", "3b", 0, 0, 0.5], ["Zn", "6c", 0, 0, 0.1248], ["Zn", "6c", 0, 0, 0.3741]], "relaxed_in": "r²SCAN", "starting_structure": "a calculated one from the Alexandria database"}, "values": {"mean_charges_e": {"Y": 1.48, "Mg": 1.46, "Zn": -1.47}, "charges_of_unlike_sites_e": {"Zn1": -1.58, "Zn2": -1.37}, "mean_basin_volumes_Å3": {"Y": 17.2, "Mg": 7.6, "Zn": 27.9}}, "ground_state": {"method": "r²SCAN", "program": "our DFT code", "energy_above_hull_meV_per_atom": 35, "magnetic_order": "none"}, "run_times": {"this_property": ["Our DFT code, r²SCAN single point with Bader charges (8 atoms, 500 k-points): 16 s on 4 vCPUs (AMD EPYC)."]}}